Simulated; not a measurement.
{"formula": "FrAg2CuSe2", "space_group": "C2/m", "property": "refractive index and optical absorption", "method": {"name": "r²SCAN+rVV10 by independent particles, moved to HSE06's gap, without excitons, local fields, phonons or spin–orbit coupling", "program": "dft", "known_error": "In our tests on 54 crystals with direct gaps over 1.2 eV, it missed the refractive index measured below the gap by 3% on average, while Abbe numbers were about a quarter too high, and absorption near the edge was often only half the measured."}, "notes": ["The onsets share the error of HSE06's gap. In our tests on 80 compounds of Cu or Ag, HSE06 missed the measured gap by 0.35 eV on average, and was usually too narrow.", "Coordinates of k are in the reciprocal axes of the conventional cell.", "The remaining notes are on the crystal's structure and ground state.", "Nearly all the compounds of Fr from which the hull is built are copies of like elements' compounds, so a missing competing phase is likelier than usual.", "r²SCAN+rVV10 puts Cu's and Ag's filled d levels too high, so such a compound's gap is typically 0.6 to 1.1 eV too narrow, and can close."], "caution": "Some of these results are doubtful; see the notes after them.", "values": {"refractive_index_at_long_wavelengths": 2.25, "electronic_permittivity": 5.04, "refractive_index_at_589_nm": 2.42, "refractive_index_at_589_nm_by_polarisation": {"perpendicular to the ab plane": 2.29, "along b": 2.46, "along a": 2.51}, "birefringence_at_long_wavelengths": 0.116, "birefringence_at_589_nm": 0.221, "abbe_number": 7.8, "onset_of_direct_absorption_at_1_per_μm_eV": 2.87, "onset_above_band_gap_eV": 0.26, "onset_of_direct_absorption_at_10_per_μm_eV": 3.2, "direct_absorption_at_589_nm_per_μm": 0, "efficiency_of_an_ideal_solar_cell_0.5_μm_thick_by_direct_absorption_percent": 5.4}, "structure": {"cell": {"a": 9.537, "b": 5.964, "c": 6.714, "beta": 90.82}, "sites": [["Fr", "2a", 0, 0, 0], ["Ag", "4f", 0.25, 0.25, 0.5], ["Cu", "2d", 0, 0.5, 0.5], ["Se", "4i", 0.3496, 0, 0.2361]], "relaxed_in": "r²SCAN+rVV10", "starting_structure": "a guess, made by putting other elements into another crystal's structure, with its cell estimated from like compounds, by learned potentials and a fit to DFT's volumes"}, "ground_state": {"method": "r²SCAN+rVV10", "program": "dft", "energy_above_hull_meV_per_atom": 63, "magnetic_order": "none"}, "notes_on_the_results": {"notes": ["Every transition is moved up by 0.75 eV, which makes the least direct gap 2.87 eV, as in HSE06. The band gap in HSE06 is 2.61 eV, and without phonons nothing is absorbed between the two.", "The transition across r²SCAN+rVV10's least direct gap, at a point near k = (0.03, 0, 0.32), is allowed: its Kane energy 2|p|²/m is 1.72 eV, as a mean over polarisations. Another strong transition lies only 0.13 eV higher, and isn't counted.", "Some polarisation reaches 1 per μm at 2.87 eV, and at 3.63 eV all of them do, a spread of 0.76 eV. The first polarisation lies nearly perpendicular to the bc plane and the last at 6° from c, 89° apart.", "Up to 10 eV, the mean ε₂, smoothed by 0.1 eV, has peaks of 6.6 at 4.7 eV, 6.4 at 5.5 eV and 3.4 at 8.0 eV.", "Sunlight (AM1.5G) offers 4.9 mA/cm² above the band gap of 2.61 eV, of which a film 500 nm thick on a mirror, with no reflection at its front, absorbs 2.6 by direct transitions. With only the radiative loss of a perfect absorber with that gap, a film's efficiency would be 5.4%.", "Spin–orbit coupling, which is left out, narrows the least direct gap by 0.07 eV, and may move the onsets by as much."]}, "run_times": {"this_property": ["HSE06 single point with band energies (6 atoms, 48 k-points, bands at 3 k-points): 36 s on 16 vCPUs (Intel Xeon).", "r²SCAN+rVV10 single point with independent-particle optics, 2 runs (6 atoms, 96 k-points): 66 s (1 k-point for the optics, 13 empty bands) and 7.7 min (34 empty bands, k·p interpolation between the k-points) on 4 vCPUs (Intel Xeon).", "Together these used 45 vCPU-minutes."]}}